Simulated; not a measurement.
{"formula": "Ge4Se3S", "space_group": "Pmn2_1", "property": "spontaneous polarisation and its reversal", "method": {"name": "r²SCAN, by the Berry phase along a path from a relaxed non-polar structure, at 0 K", "program": "The DFT code, with our own scripts for that structure, the path, the branch and the barrier", "known_error": "In our tests on 22 ferroelectric phases, the polarisation at 0 K was typically 28% from the one measured at finite temperature and usually too high, by half or more in all five with barriers under 5 meV per atom. At worst it was 6.6 times the measured one in SrBi₂Ta₂O₉ and 3.5 times in Sn₂P₂S₆, or 1.9 and 2.3 times other published values, which we took up only after seeing those misses. No measurement tests the barrier or the field."}, "notes": ["The polarisation is the change from the reference, a non-polar structure halfway to the reversed crystal, on the one branch that the Berry phase follows over 6 points of a path from there to the crystal, which are interpolated and not relaxed. It is the charge that this route carries, and one that moves other atoms, or turns whole molecules, can give another size or the opposite sign.", "The reference was relaxed with its symmetry held, and is given with its own axes, origin and order of sites.", "The shifts of the crystal's sites run from the reference to the crystal, and are measured from the mean of the S atoms.", "The reference is the top of the path. Another route could be easier.", "The ideal field comes from the path's steepest slope of the energy against the polarisation, with the whole crystal turning over at once. Real crystals switch at far lower fields, by moving the walls between domains, if they don't break down first.", "The search went on to far references, which take a large shear, or a shift of over 1.2 Å for some atom or 0.56 Å as a root mean square.", "Of five far references that were found, DFT was given only the one that a learned potential, PET-OMat, chose after relaxing each itself. No value here is the potential's."], "values": {"spontaneous_polarisation_μC_per_cm2": 54.5, "switching_barrier_upper_bound_meV_per_atom": 16.8, "polar_well_depth_upper_bound_meV_per_atom": 16.8, "ideal_switching_field_upper_bound_MV_per_cm": 3.6, "its_components_along_the_axes_μC_per_cm2": {"c": 54.5}, "quanta_between_branches_μC_per_cm2": {"c": 24.9}, "shifts_along_the_polarisation_Å": {"Ge1": 0.29, "Ge2": 0.43, "Ge3": 0.32, "Se1": 0.04, "Se2": 0.02, "S": 0.0}, "reference_band_gap_eV": 0.29, "reference_energy_above_the_crystal_meV_per_atom": 16.8, "reference_structure": {"space_group": "Pmmn", "origin_choice": 2, "cell": {"a": 5.613, "b": 11.176, "c": 5.704}, "sites": [["Ge", "2a", 0.25, 0.25, 0.2178], ["Ge", "2b", 0.25, 0.75, 0.1988], ["Ge", "4e", 0.25, 0.5043, 0.7193], ["Se", "2a", 0.25, 0.25, 0.7689], ["Se", "4e", 0.25, 0.0004, 0.2635], ["S", "2b", 0.25, 0.75, 0.7778]]}}, "structure": {"cell": {"a": 11.241, "b": 5.733, "c": 5.728}, "sites": [["Ge", "2a", 0, 0.2075, 0], ["Ge", "2a", 0, 0.7789, 0.5245], ["Ge", "4b", 0.2488, 0.7232, 0.0049], ["Se", "2a", 0, 0.2253, 0.4562], ["Se", "4b", 0.2499, 0.2704, 0.9542], ["S", "2a", 0, 0.7882, 0.9498]], "relaxed_in": "r²SCAN", "starting_structure": "a calculated one from the Alexandria database"}, "ground_state": {"method": "r²SCAN", "program": "dft", "energy_above_hull_meV_per_atom": 94, "magnetic_order": "none"}, "notes_on_the_results": {"notes": ["The path has a gap at every point that was calculated.", "Another reference, in space group I4/mmm, lies 31.1 meV per atom above the crystal. It gives no polarisation, since it has no gap, or one under 0.15 eV, in r²SCAN (whose gaps are usually too narrow).", "A far one, in space group Pmna, lies 388 meV per atom above the crystal. It gives no polarisation, since it has no gap, or one under 0.15 eV, in r²SCAN (whose gaps are usually too narrow).", "The remaining notes are on the crystal's structure and ground state.", "At its size, the gap in r²SCAN is typically 20 to 40% too narrow, by our tests, and can be under half the real one."]}, "run_times": {"this_property": ["r²SCAN relaxation, 3 runs (16 atoms): from 21 s (32 k-points, 6 steps) to 67 s (24 k-points, 16 steps) on 4 vCPUs (AMD EPYC), summing to 2.1 min.", "r²SCAN relaxation, 5 runs (16 atoms): from 10 s (128 k-points, 5 steps) to 31 s (252 k-points, 5 steps) on 16 vCPUs (AMD EPYC), summing to 96 s.", "r²SCAN single point, 2 runs: 8 s (8 atoms, 245 k-points) and 23 s (16 atoms, 120 k-points) on 4 vCPUs (AMD EPYC).", "r²SCAN single point with band energies, 5 runs: from 8 s (16 atoms, 64 k-points, bands at 27 k-points) to 14 s (16 atoms, 64 k-points, bands at 86 k-points) on 16 vCPUs (AMD EPYC), summing to 54 s.", "r²SCAN single point with band energies, 2 runs (8 atoms, 147 k-points): 9 s (bands at 14 k-points) and 13 s (bands at 92 k-points) on 4 vCPUs (AMD EPYC).", "r²SCAN single point with Berry-phase polarisation, 6 runs (16 atoms, 108 k-points): 2.5 to 3.5 min each on 4 vCPUs (AMD EPYC), summing to 19 min.", "The learned potential PET-OMat, screening of polarisation-switching paths (16 atoms, 5 paths): 33 s on 4 vCPUs (AMD EPYC).", "Together these used 2.2 vCPU-hours."]}}